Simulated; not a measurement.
{"formula": "Tl2GdP2S7", "space_group": "C2/m", "property": "Mössbauer parameters", "of": {"nucleus": "155Gd"}, "method": {"name": "r²SCAN+rVV10", "program": "dft", "known_error": "In our tests its isomer shifts missed 17 measured ones by 0.02 mm/s on average, of a range of 0.7."}, "notes": ["The parameters are for atoms at rest. Velocities are for the γ ray of 86.5 keV. The coupling is eQVzz, for the ground level's tabulated quadrupole moment Q of +1270 mb (Stone, IAEA, INDC(NDS)-0833, 2021).", "The isomer shift is against a source in SmPd₃, from the density at the nucleus by a straight line that is fitted to the measured shifts of 17 sites. Thirteen of those sites are in closely related silicides, and none is in an oxide. In our tests on three metals, Vzz was 0.4 to 1.6 times the measured one.", "Spin–orbit coupling is left out, which can move the gradients at and beside Tl and Gd. In our tests it moved some heavy elements' by next to nothing, and Bi's in Bi₂Se₃ by over half.", "The gradients are those of the magnetic state, whose order, uneven filling of the orbitals or slight distortion can give a site a gradient or an asymmetry that the structure's symmetry forbids.", "The remaining notes are on the crystal's structure and ground state.", "The gap in r²SCAN+rVV10 is typically 20 to 30% too narrow, by our tests.", "r²SCAN+rVV10 can choose the wrong magnetic order, or give one to a crystal that really has none."], "caution": "The crystal's structure or ground state is in some doubt; see the notes after the results.", "structure": {"cell": {"a": 20.607, "b": 6.615, "c": 9.231, "beta": 108.71}, "sites": [["Tl", "4i", 0.0122, 0, 0.2586], ["Tl", "4i", 0.3189, 0, 0.6865], ["Gd", "4i", 0.3413, 0, 0.1615], ["P", "4i", 0.1652, 0, 0.0551], ["P", "4i", 0.4504, 0, 0.5216], ["S", "4i", 0.2199, 0, 0.9042], ["S", "4i", 0.2306, 0, 0.2737], ["S", "4i", 0.4757, 0, 0.7492], ["S", "8j", 0.1003, 0.25, 0.5843], ["S", "8j", 0.1028, 0.247, 0.0166]], "relaxed_in": "r²SCAN+rVV10", "starting_structure": "a guess, made by putting other elements into another crystal's structure, and relaxing or resizing it with learned potentials"}, "values": {"sites": {"Gd": {"isomer_shift_mm_per_s": 0.57, "quadrupole_coupling_mm_per_s": -6.31, "Vzz_1e21_V_per_m2": -14.3, "asymmetry": 0.38, "Vzz_axis": "along c"}}}, "ground_state": {"method": "r²SCAN+rVV10", "program": "dft", "energy_above_hull_meV_per_atom": 0, "magnetic_order": "ferromagnetic", "kind_of_order_is_decided_in_this_method": false}, "notes_on_the_results": {"notes": ["No hyperfine field is given, since in our tests at Eu and Gd its contact part was 3 to 8 times the whole measured field.", "The remaining notes are on the crystal's structure and ground state.", "The magnetic order is undecided, since the lowest states are too close to rank with confidence."]}, "run_times": {"this_property": ["r²SCAN+rVV10 single point with electric field gradients (24 atoms, 64 k-points, spin-polarised): 70 s on 16 vCPUs (Intel Xeon)."]}}